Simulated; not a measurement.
{"formula": "Ba5Bi3O", "space_group": "I4/mcm", "property": "surface energy and band edges", "of": {"face": "(1 0 0)", "termination": "2 Ba, with Bi at 0.12 Å beneath it as cut"}, "method": {"name": "r²SCAN+rVV10 on a slab", "program": "dft", "known_error": "Magnets with a gap are untested, and on ten faces of other crystals ionisation energies were on average 0.8 eV too low in r²SCAN and 0.4 eV off in HSE06, and up to 1.7 and 1.1 too low."}, "notes": ["The slab was started in the crystal's magnetic order, and no other was tried at the face.", "The cut breaks 13.5 Ba–Bi (3.61 to 3.86 Å) bonds per nm², besides 8.1 Ba–Ba (4.03 to 4.31 Å) contacts, for the two new faces together.", "The slab's atoms weren't shaken in DFT, so any distortion that orders the orbitals at the face may have been missed. In our tests with a U on six faces whose ions have a choice of orbitals, shaking lowered two surface energies, by 12 and 23%.", "The slab is bare and stoichiometric. A learned potential (PET-OMat) chose its cut and starting positions, from which r²SCAN+rVV10 relaxed it, with its middle held. A reconstruction may have been missed.", "The remaining notes are on the crystal's structure and ground state.", "The ground state's band edges weren't searched for again with spin–orbit coupling, so its gap with that may be too wide. The ground state's two gaps alone don't show whether spin–orbit coupling has inverted the bands.", "Without spin–orbit coupling, the gap in r²SCAN+rVV10 of a compound of Pb, Bi or Po can be far wider than the real one, as it is in PbTe and Bi₂Te₃.", "With spin–orbit coupling a gap in r²SCAN+rVV10 is usually too narrow, unless the bands are inverted, so it needn't be nearer the real one than the gap without.", "r²SCAN+rVV10 can choose the wrong magnetic order, or give one to a crystal that really has none."], "caution": "Some of these results are doubtful; see the notes after them.", "structure": {"cell": {"a": 9.3, "c": 15.952}, "sites": [["Ba", "4c", 0, 0, 0], ["Ba", "16l", 0.1508, 0.6508, 0.1538], ["Bi", "4a", 0, 0, 0.25], ["Bi", "8h", 0.3625, 0.8625, 0], ["O", "4b", 0, 0.5, 0.25]], "relaxed_in": "r²SCAN+rVV10", "starting_structure": "a calculated one from the Alexandria database", "slab": {"atoms": 180, "thickness_A": 23.2, "surface_cell": {"a": 15.95, "b": 18.6, "gamma": 90.0}}}, "values": {"surface_energy_J_per_m2": 0.49, "ionisation_energy_eV": 2.05, "electron_affinity_eV": 1.69, "gap_at_face_eV": 0.36, "tensile_surface_stress_averaged_over_directions_N_per_m": 0.4, "outer_atoms_move_out_from_slab_middle_A": {"Ba": -0.06}}, "ground_state": {"method": "r²SCAN+rVV10", "program": "dft", "energy_above_hull_meV_per_atom": 4, "magnetic_order": "antiferromagnetic"}, "notes_on_the_results": {"notes": ["HSE06 wasn't run on this slab, and so gives no band edges, but it gives the crystal a gap of 0.44 eV.", "The values leave out spin–orbit coupling, which takes the crystal's gap from 0.36 to 0.14 eV, and can move both band edges. If it inverts the bands, the real face may have states that cross the gap."]}, "run_times": {"this_property": ["The learned potential PET-OMat, first guess at the structure, which DFT may not use (36 atoms): 8 s on 4 vCPUs (Intel Xeon).", "The learned potential PET-OMat, screening and relaxations of candidate slabs, 4 runs: from 65 s (at most 96 atoms, 1 face) to 6.5 min (at most 178 atoms, 7 faces) on 16 vCPUs, summing to 13 min.", "r²SCAN+rVV10 relaxation in a fixed cell, 4 runs (spin-polarised, cell with vacuum): from 3.1 min (108 atoms, 4 k-points, 6 steps) to 15 min (108 atoms, 9 k-points, 6 steps) on 32 vCPUs, summing to 34 min.", "r²SCAN+rVV10 relaxation in a fixed cell, 7 runs (spin-polarised, cell with vacuum): from 6.4 min (72 atoms, 6 k-points, 8 steps) to 18 min (72 atoms, 9 k-points, 7 steps) on 16 vCPUs, summing to 82 min.", "r²SCAN+rVV10 single point, 3 runs (spin-polarised): from 4 s (36 atoms, 30 k-points) to 7 s (108 atoms, 4 k-points, cell with vacuum) on one H100 GPU, summing to 17 s.", "r²SCAN+rVV10 single point (36 atoms, 32 k-points, spin-polarised): 2.5 min on 4 vCPUs (Intel Xeon 6975P-C).", "r²SCAN+rVV10 single point, 5 runs (spin-polarised, cell with vacuum): from 5.9 min (180 atoms, 4 k-points) to 58 min (108 atoms, 25 k-points) on 32 vCPUs (Intel Xeon), summing to 1.8 h.", "r²SCAN+rVV10 single point, 10 runs (spin-polarised): from 47 s (36 atoms, 45 k-points) to 16 min (108 atoms, 9 k-points, cell with vacuum) on 16 vCPUs, summing to 60 min.", "r²SCAN+rVV10 single point with band energies, 2 runs (spin-polarised, cell with vacuum): 19 min (180 atoms, 4 k-points, bands at 9 k-points) and 41 min (108 atoms, 25 k-points, bands at 12 k-points) on 32 vCPUs (Intel Xeon).", "r²SCAN+rVV10 single point with band energies, 4 runs (spin-polarised): from 22 s (36 atoms, 8 k-points, bands at 1 k-point) to 21 min (108 atoms, 6 k-points, bands at 14 k-points, cell with vacuum) on 16 vCPUs (Intel Xeon), summing to 41 min.", "HSE06 single point with band energies (36 atoms, 4 k-points, bands at 5 k-points, spin-polarised): 86 s on 32 vCPUs (Intel Xeon).", "HSE06 single point (72 atoms, 2 k-points, spin-polarised, cell with vacuum): 18 min on 16 vCPUs (Intel Xeon).", "HSE06 single point (72 atoms, 4 k-points, spin-polarised, cell with vacuum): 14 min on 32 vCPUs (Intel Xeon).", "Together these used 171 vCPU-hours and 17 s of an H100.", "These runs were for 6 cuts of its faces together."]}}